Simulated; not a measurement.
{"formula": "EuMn2Sb2", "space_group": "P-3m1", "property": "magnetic ordering temperature, exchange couplings and magnons", "method": {"name": "r²SCAN+U (U = 5.4 eV on Eu) linear response, with a classical Monte Carlo", "program": "The DFT code and UppASD 6.0.2", "known_error": "For each of ten metals of 3d elements in our tests, it gave too high an ordering temperature, by a factor of up to two, and for SrFeO₃ by four."}, "notes": ["The spins are turned slightly, with all the electrons free to relax, and the energy is mapped on E = −Σ J e·e over pairs of unit vectors, so a positive J favours parallel spins.", "The response is on a k-mesh of 243 points, with 62 empty bands and a smearing of 0.05 eV.", "The model leaves out anisotropy, which can hold a collinear order against a small gain.", "The Curie–Weiss temperature is much rougher than an ordering temperature, and can have the wrong sign where couplings compete.", "A coupling's neighbours are the number of such pairs that an atom of its first site has, on average.", "The values leave out spin–orbit coupling.", "The remaining notes are on the crystal's structure and ground state.", "r²SCAN can make the volume of a compound of divalent Eu 5% too small.", "r²SCAN+rVV10 can give a metal moments that are too large, or that the real one lacks, and can choose the wrong order.", "r²SCAN's large moments on Mn made several metals' volumes over 5% too large in our tests."], "caution": "Some of these results are doubtful; see the notes after them.", "values": {"curie_temperature_K": null, "mean_field_temperature_K": null, "curie_weiss_temperature_K": -484, "model_keeps_the_order": false, "magnon_bandwidth_meV": null, "mean_spins_with_what_they_induce_μB": {"Eu": 7.03, "Mn": 4.67}, "chief_couplings": [{"pair": "Mn–Mn", "distance_Å": 3.18, "neighbours": 3, "spins": "opposed", "J_meV": -61.6}, {"pair": "Mn–Mn", "distance_Å": 4.53, "neighbours": 6, "spins": "parallel", "J_meV": -15.2}, {"pair": "Mn–Mn", "distance_Å": 5.53, "neighbours": 3, "spins": "opposed", "J_meV": -3.4}, {"pair": "Mn–Mn", "distance_Å": 7.74, "neighbours": 3, "spins": "opposed", "J_meV": -3.5}, {"pair": "Eu–Mn", "distance_Å": 3.87, "neighbours": 6, "spins": "half opposed", "J_meV": 0.8}, {"pair": "Eu–Mn", "distance_Å": 5.34, "neighbours": 6, "spins": "half opposed", "J_meV": 3.3}, {"pair": "Eu–Mn", "distance_Å": 5.96, "neighbours": 6, "spins": "half opposed", "J_meV": 1.5}]}, "structure": {"cell": {"a": 4.53, "c": 7.508}, "sites": [["Eu", "1a", 0, 0, 0], ["Mn", "2d", "1/3", "2/3", 0.3801], ["Sb", "2d", "1/3", "2/3", 0.741]], "relaxed_in": "r²SCAN+rVV10", "starting_structure": "a measured one from the Crystallography Open Database"}, "measured": ["The measured Néel temperature of its Mn atoms is about 130 K, from the heat capacity, on a single crystal (quoted by Berry et al., arXiv:2209.01707, 2022)."], "ground_state": {"method": "r²SCAN+rVV10", "program": "dft", "energy_above_hull_meV_per_atom": 0, "magnetic_order": "ferrimagnetic", "kind_of_order_is_decided_in_this_method": false}, "notes_on_the_results": {"notes": ["In this calculation it is an insulator, with a gap of 0.17 eV. That is judged on a k-mesh, between whose points so narrow a gap may close.", "All of one atom's couplings add up to: Eu +1.97, Mn +119 meV. In such a sum each counts as positive where it favours this order. The model fades them out between 7 and 14 Å, and each sum is of the faded ones, though the chief couplings are given whole. In the model, parallel spins lie 134 meV per spin above this order, with the structure held.", "Cooled in UppASD, the model ends in a spiral or canted state, 0.70 meV per spin below this order. That gain is 1.7% of the cooled state's energy. In that state the Mn–Mn pairs at 3.18 Å that are opposed in this order have a mean cosine of −0.93, and the Mn–Mn pairs at 4.53 Å that are parallel in this order have a mean cosine of +0.81.", "In a classical Monte Carlo (UppASD) the cooled state orders at 110 K, against 457 K in mean field. Since that state isn't the collinear order that was calculated, neither of its temperatures is given as a value. Couplings from small turns may not hold so far from the calculated order, so they suggest only that turning some spins would lower it. In a ferrimagnet the Curie–Weiss temperature describes only the susceptibility far above the transition, and says little about the transition itself.", "The remaining notes are on the crystal's structure and ground state.", "The magnetic order is undecided, since the lowest states are too close to rank with confidence.", "In its magnetic order, a distortion shifts atoms by up to 0.02 Å, which is averaged out in the structure that is given.", "r²SCAN puts europium's filled 4f states too high, which often closes a gap, and then makes its magnetic order unreliable. In that functional the crystal's electrons nearly fill whole bands, so the real one may well be a semiconductor.", "Spin–orbit coupling takes the ground state's density of states at the Fermi level from 0.12 to 0.34 per eV per atom."]}, "run_times": {"this_property": ["r²SCAN+U single point (5 atoms, 144 k-points, spin-polarised, light settings): 11 s on 4 vCPUs (AMD EPYC).", "r²SCAN+U single point with exchange couplings (5 atoms, 243 k-points, spin-polarised): 2.1 min on 16 vCPUs (AMD EPYC).", "UppASD, classical Heisenberg Monte Carlo temperature scan with the model's ground state (3 spins and 363 couplings per cell, supercells of some thousands of spins): 31 s on 16 vCPUs (AMD EPYC).", "Together these used 43 vCPU-minutes."]}}